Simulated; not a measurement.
{"material": "amorphous Y₀.₆Nb₀.₄O₁.₉ on GaAs", "family": "amorphous insulators on silicon, germanium and other cubic channels", "design": {"channel": "GaAs", "host": "Y", "guest": "Nb", "share": 0.4, "nitrogen": 0}, "what": "one cell of amorphous Y₀.₆Nb₀.₄O₁.₉", "formula": "Nb14Y20O65", "method": "Quenched from the melt with the learned potential PET-MAD, which also gave the vibrations, and relaxed with its cell in r²SCAN (our DFT code). The gap with vibrations is from one snapshot, so its difference from the gap at rest is noisy. A gap is at Γ. It passes over one filled level for every 20 anions, and up to as many empty ones that are spread over fewer than ten atoms. The optical permittivity is from r²SCAN in VASP.", "check_against_measurements": {"summary": "This method failed its check, against internal photoemission from one group on 12 channels and photoemission from seven groups on silicon. Between channels, a change in the insulator's conduction edge over the channel's valence edge was 0.68 eV off (root mean square), where 0.5 was allowed and predicting no change gives 0.70. A change of insulator was 0.69 eV off for electrons, against 0.64, and 0.87 for holes, against 0.92. Without silica, both were about twice as far off as predicting no change. Against internal photoemission, the conduction edges of insulators other than silica lay 0.5 eV too low on silicon, on average, and 0.5 eV too high on germanium. Barriers for holes were 0.7 eV too high on average, and Al₂O₃'s and HfO₂'s on silicon 0.9 to 2.3 eV too high. Nine of the alloy channels weren't compared, SiGe among them. The channel's gap, which the barrier for electrons subtracts, is unchecked, as are the density, the permittivity and the bonds.", "properties": {}}, "caveats": ["By our own rule, a cell is partly crystallised if its cations' strongest Bragg peak is over half a perfect crystal's. Glassy ones have 0.15 to 0.4 of it, and some lie between.", "The hybrid's gaps of these glasses can miss those of real films by about 2 eV either way. Silica's is 9.9 eV against a measured 8.9 (Afanas'ev and Stesmans, 2000)."], "quench_ps": 14.1, "partly_crystallised": false, "density_g_cm3": 4.786, "optical_permittivity_zz": 3.901, "gap_ev": {"r2scan": 4.025, "hse06": 5.108, "dielectric_dependent_pbe0": 5.938, "dielectric_dependent_pbe0_with_vibrations": 5.681}, "cations": {"Nb": {"anions_around": 5.5, "median_bond_angstrom": 1.932}, "Y": {"anions_around": 6.95, "median_bond_angstrom": 2.345}}, "largest_force_left_ev_angstrom": 0.055, "structure_from_learned_potential": {"lattice_angstrom": [[11.354, 0.0, 0.0], [0.0, 11.354, 0.0], [0.0, 0.0, 11.354]], "sites_fractional": [["Nb", 0.7292, 0.7984, 0.6291], ["O", 0.4176, 0.0003, 0.2956], ["O", 0.0094, 0.7624, 0.3667], ["O", 0.6943, 0.1712, 0.528], ["Nb", 0.985, 0.9065, 0.0343], ["Y", 0.5029, 0.0568, 0.1188], ["Y", 0.4844, 0.578, 0.6959], ["Y", 0.1644, 0.5968, 0.7976], ["O", 0.8002, 0.3711, 0.8618], ["O", 0.5627, 0.3346, 0.8123], ["O", 0.227, 0.8246, 0.3474], ["Y", 0.3034, 0.1817, 0.336], ["O", 0.7487, 0.9436, 0.5073], ["O", 0.4044, 0.2129, 0.161], ["O", 0.4657, 0.9515, 0.5371], ["Y", 0.9705, 0.3537, 0.731], ["Y", 0.5858, 0.0373, 0.4041], ["O", 0.1137, 0.4704, 0.6331], ["Nb", 0.8285, 0.2882, 0.4682], ["O", 0.4913, 0.7749, 0.7514], ["O", 0.1713, 0.2791, 0.2128], ["O", 0.2713, 0.8733, 0.7094], ["O", 0.159, 0.2901, 0.757], ["O", 0.6985, 0.3637, 0.3955], ["Y", 0.1264, 0.6571, 0.2164], ["Nb", 0.2469, 0.3547, 0.6089], ["O", 0.1144, 0.0674, 0.0281], ["O", 0.884, 0.4371, 0.5303], ["Y", 0.3745, 0.3151, 0.856], ["Nb", 0.2876, 0.3646, 0.1292], ["Nb", 0.3533, 0.8487, 0.2488], ["O", 0.4613, 0.763, 0.3443], ["O", 0.6523, 0.949, 0.7022], ["O", 0.1634, 0.0541, 0.2883], ["Nb", 0.0835, 0.9262, 0.361], ["Nb", 0.7875, 0.068, 0.6463], ["O", 0.7586, 0.6618, 0.306], ["Y", 0.8012, 0.1935, 0.9732], ["O", 0.4276, 0.0382, 0.8649], ["O", 0.3281, 0.4884, 0.7815], ["Nb", 0.6038, 0.7037, 0.2614], ["O", 0.4256, 0.4141, 0.0199], ["O", 0.0164, 0.4894, 0.88], ["O", 0.6127, 0.7092, 0.5601], ["O", 0.9277, 0.3134, 0.0789], ["Y", 0.8274, 0.8368, 0.3598], ["Y", 0.0163, 0.1571, 0.1969], ["O", 0.569, 0.5722, 0.8873], ["O", 0.7607, 0.7306, 0.7699], ["O", 0.6066, 0.8908, 0.9536], ["O", 0.1668, 0.5732, 0.3822], ["O", 0.9673, 0.2, 0.8585], ["Y", 0.3601, 0.5749, 0.391], ["O", 0.8413, 0.7128, 0.5322], ["O", 0.3722, 0.2545, 0.6717], ["Y", 0.5604, 0.3148, 0.2479], ["Nb", 0.4044, 0.8307, 0.6265], ["O", 0.2016, 0.2678, 0.4854], ["O", 0.859, 0.8062, 0.0314], ["O", 0.9167, 0.2383, 0.3494], ["O", 0.7757, 0.5464, 0.0015], ["O", 0.2364, 0.2673, 0.9801], ["O", 0.0676, 0.8659, 0.8961], ["O", 0.0809, 0.7097, 0.6664], ["O", 0.3228, 0.6849, 0.1881], ["O", 0.1763, 0.0497, 0.7999], ["Y", 0.2744, 0.9026, 0.911], ["O", 0.0826, 0.8446, 0.1503], ["Nb", 0.6496, 0.4233, 0.9211], ["Nb", 0.5877, 0.0132, 0.8535], ["O", 0.6219, 0.1192, 0.9777], ["Nb", 0.9225, 0.4691, 0.0187], ["O", 0.4801, 0.2183, 0.4138], ["Y", 0.5336, 0.301, 0.5777], ["O", 0.6595, 0.3414, 0.0617], ["O", 0.5576, 0.558, 0.3408], ["O", 0.9386, 0.9863, 0.304], ["Y", 0.0307, 0.6131, 0.5118], ["O", 0.5686, 0.6831, 0.1036], ["O", 0.3723, 0.4093, 0.2695], ["Y", 0.0766, 0.8995, 0.695], ["O", 0.896, 0.0512, 0.0649], ["O", 0.3671, 0.6815, 0.5635], ["O", 0.2204, 0.5086, 0.0891], ["O", 0.8888, 0.9491, 0.6887], ["O", 0.6506, 0.8683, 0.2797], ["O", 0.7294, 0.128, 0.7886], ["O", 0.895, 0.2041, 0.6136], ["Nb", 0.1248, 0.1674, 0.8944], ["O", 0.627, 0.1343, 0.2397], ["O", 0.3777, 0.4434, 0.5418], ["Y", 0.3925, 0.6075, 0.0194], ["O", 0.0871, 0.9651, 0.5145], ["O", 0.9822, 0.5598, 0.1328], ["Y", 0.7123, 0.5507, 0.4733], ["O", 0.3676, 0.9034, 0.0887], ["O", 0.2754, 0.7092, 0.911], ["Y", 0.7025, 0.7218, 0.9526], ["O", 0.6166, 0.4685, 0.6127]]}, "structure_after_r2scan": {"lattice_angstrom": [[11.692, -0.091, -0.008], [-0.091, 11.258, -0.136], [-0.008, -0.136, 10.859]], "sites_fractional": [["Nb", 0.7453, 0.8002, 0.6155], ["O", 0.4212, 0.0041, 0.3023], ["O", 0.0018, 0.7639, 0.3474], ["O", 0.6917, 0.1768, 0.5317], ["Nb", 0.9665, 0.9179, 0.0548], ["Y", 0.5386, 0.0205, 0.1258], ["Y", 0.4933, 0.5979, 0.6904], ["Y", 0.1676, 0.6246, 0.7958], ["O", 0.8092, 0.3733, 0.8489], ["O", 0.5822, 0.3204, 0.8067], ["O", 0.2227, 0.8236, 0.3478], ["Y", 0.3135, 0.1785, 0.3315], ["O", 0.76, 0.9438, 0.4788], ["O", 0.4214, 0.1953, 0.1346], ["O", 0.4181, 0.9674, 0.5563], ["Y", 0.9743, 0.3596, 0.7241], ["Y", 0.5744, 0.0328, 0.4257], ["O", 0.1288, 0.4769, 0.634], ["Nb", 0.8199, 0.2879, 0.4628], ["O", 0.4975, 0.8071, 0.767], ["O", 0.1817, 0.2717, 0.2044], ["O", 0.2449, 0.8323, 0.7601], ["O", 0.1439, 0.2805, 0.7438], ["O", 0.7052, 0.3674, 0.3768], ["Y", 0.145, 0.6628, 0.1868], ["Nb", 0.2537, 0.3562, 0.6273], ["O", 0.1031, 0.069, 0.0298], ["O", 0.8844, 0.4338, 0.5318], ["Y", 0.4397, 0.2312, 0.9093], ["Nb", 0.2975, 0.3576, 0.1204], ["Nb", 0.3573, 0.8489, 0.2632], ["O", 0.468, 0.7804, 0.3666], ["O", 0.643, 0.9568, 0.659], ["O", 0.166, 0.0564, 0.2939], ["Nb", 0.0832, 0.9225, 0.3509], ["Nb", 0.7922, 0.0646, 0.633], ["O", 0.7352, 0.6653, 0.2939], ["Y", 0.7942, 0.1978, 0.9659], ["O", 0.4393, 0.0339, 0.8217], ["O", 0.3415, 0.5641, 0.8066], ["Nb", 0.5819, 0.6996, 0.2586], ["O", 0.4325, 0.4089, 0.0177], ["O", 0.0226, 0.495, 0.8791], ["O", 0.6211, 0.7104, 0.5605], ["O", 0.9254, 0.319, 0.0806], ["Y", 0.8214, 0.8402, 0.3077], ["Y", 0.0225, 0.1685, 0.1942], ["O", 0.5875, 0.5748, 0.8738], ["O", 0.7559, 0.7595, 0.7768], ["O", 0.616, 0.8951, 0.9674], ["O", 0.1709, 0.5782, 0.3684], ["O", 0.9702, 0.2038, 0.8614], ["Y", 0.3529, 0.5698, 0.396], ["O", 0.8431, 0.6996, 0.5238], ["O", 0.372, 0.2747, 0.7152], ["Y", 0.5607, 0.3046, 0.244], ["Nb", 0.3806, 0.849, 0.6604], ["O", 0.2264, 0.2666, 0.4925], ["O", 0.8473, 0.811, 0.0903], ["O", 0.9124, 0.2311, 0.3477], ["O", 0.7853, 0.5505, 0.9984], ["O", 0.2528, 0.2547, 0.9644], ["O", 0.0199, 0.8707, 0.9004], ["O", 0.0676, 0.7123, 0.6524], ["O", 0.349, 0.6782, 0.2039], ["O", 0.1732, 0.04, 0.7989], ["Y", 0.222, 0.8983, 0.9642], ["O", 0.1023, 0.8559, 0.1342], ["Nb", 0.6634, 0.4293, 0.9079], ["Nb", 0.5888, 0.9883, 0.8323], ["O", 0.5981, 0.1204, 0.9605], ["Nb", 0.9278, 0.4734, 0.0183], ["O", 0.483, 0.2153, 0.4238], ["Y", 0.5261, 0.3076, 0.5975], ["O", 0.6626, 0.3439, 0.0526], ["O", 0.5441, 0.5569, 0.3455], ["O", 0.9516, 0.9802, 0.2588], ["Y", 0.0296, 0.6097, 0.4931], ["O", 0.5607, 0.6714, 0.092], ["O", 0.3752, 0.387, 0.2757], ["Y", 0.0649, 0.8975, 0.6968], ["O", 0.8817, 0.0607, 0.0564], ["O", 0.3673, 0.7048, 0.5733], ["O", 0.2311, 0.4997, 0.0906], ["O", 0.881, 0.936, 0.6726], ["O", 0.6338, 0.8708, 0.2497], ["O", 0.7382, 0.0963, 0.7939], ["O", 0.8934, 0.1999, 0.6097], ["Nb", 0.1259, 0.1702, 0.8847], ["O", 0.6338, 0.1279, 0.2541], ["O", 0.3834, 0.4541, 0.5624], ["Y", 0.3877, 0.6018, 0.0006], ["O", 0.0719, 0.9653, 0.5112], ["O", 0.989, 0.5632, 0.14], ["Y", 0.7111, 0.5509, 0.4659], ["O", 0.3711, 0.8956, 0.0942], ["O", 0.2195, 0.7062, 0.9784], ["Y", 0.7073, 0.7245, 0.9667], ["O", 0.6191, 0.4716, 0.613]]}, "run_times": ["r²SCAN and HSE06 on the channel's crystal in our DFT code (8 atoms): 46 s on 16 vCPUs (Intel Xeon).", "melt, quench and vibrations of the glass with PET-MAD, 6 runs (99 atoms): 999 to 1,893 s each on 4 vCPUs (AMD EPYC, Intel Xeon).", "r²SCAN relaxation of the glass in our DFT code, 6 runs (99 atoms): 93 to 601 s each on 16 vCPUs (AMD EPYC, Intel Xeon).", "levels of the glass in our DFT code, once with HSE06 and twice with dielectric-dependent PBE0, 6 runs (99 atoms): 321 to 788 s each on 16 vCPUs (AMD EPYC, Intel Xeon).", "melt and quench of the insulator on the channel with PET-MAD, 10 runs (222 atoms): 497 to 1,052 s each on 16 vCPUs (AMD EPYC, Intel Xeon).", "r²SCAN relaxation of the stack in our DFT code, 10 runs (222 atoms): 207 to 585 s each on 16 vCPUs (AMD EPYC, Intel Xeon)."]}